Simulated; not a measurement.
{"formula": "MoO3", "space_group": "P6_3/m", "property": "effective masses", "method": {"name": "r²SCAN without spin–orbit coupling or phonons, as the bare bands' conductivity masses, averaged over each edge's carriers at 300 K", "program": "The DFT code and BoltzTraP2 26.3.1"}, "notes": ["A carrier's mass is the harmonic mean over directions.", "The distance to the next band is the least at one k-point, among the states within 0.1 eV of the edge.", "Values are capped at 50 mₑ. A heavier mass is only rough, and the interpolation's noise can make it far too light.", "Coordinates of k are in the reciprocal axes of the conventional cell.", "The remaining notes are on the crystal's structure and ground state.", "In a wide-gap oxide of Ti, V, Nb, Ta, Mo or W, the gap in r²SCAN is typically 0 to 15% below the measured edge of absorption, by our tests."], "caution": "Some of these results are doubtful; see the notes after them.", "structure": {"cell": {"a": 10.745, "c": 3.692}, "sites": [["Mo", "6h", 0.1086, 0.461, 0.25], ["O", "6h", 0.0141, 0.2818, 0.25], ["O", "6h", 0.2153, 0.7155, 0.25], ["O", "6h", 0.5013, 0.422, 0.25]], "relaxed_in": "r²SCAN", "starting_structure": "a calculated one from the Open Quantum Materials Database"}, "values": {"electron_mass_mₑ": 6.3, "electron_masses_by_direction_mₑ": {"in the ab plane": "over 50", "along c": 2.2}, "electron_density_of_states_mass_mₑ": 11, "effective_density_of_conduction_states_at_300_K_per_cm3": 9.7e+20, "conduction_bottom_at": "near k = (0, 0, 0.42)", "distance_to_the_next_conduction_band_eV": 0.0, "hole_mass_mₑ": 9.0, "hole_masses_by_direction_mₑ": {"in the ab plane": 7.4, "along c": 17}, "hole_density_of_states_mass_mₑ": 9.4, "effective_density_of_valence_states_at_300_K_per_cm3": 7.2e+20, "valence_top_at": "K", "distance_to_the_next_valence_band_eV": 0.0}, "ground_state": {"method": "r²SCAN", "program": "dft", "energy_above_hull_meV_per_atom": 45, "magnetic_order": "none"}, "notes_on_the_results": {"notes": ["Electrons, whose edge lies at a point near k = (0, 0, 0.42): 86 mₑ in the ab plane and 2.21 along c, with a harmonic mean of 6.31. Their density-of-states mass, with all bands and valleys, is 11.4 mₑ. At the edge's own wavevector, the next band lies 0.05 eV higher. Among the states within 0.1 eV of the edge, that vertical distance falls to zero.", "The remaining notes are on the crystal's structure and ground state.", "The crystal lies 45 meV per atom above another structure of this formula, one from the Materials Project in space group P2_1/c.", "Another structure of this formula, a measured one (COD 9014987) in space group Pnma, lies 17 meV per atom below the crystal."], "on_the_method": {"known_error": "We have no test on bands as narrow as its electrons' and holes', whose masses depend strongly on the functional, and whose real carriers often hop as small polarons."}}, "run_times": {"this_property": ["r²SCAN single point with band energies, 5 runs (24 atoms, 54 k-points): from 8 s (bands at 24 k-points) to 39 s (bands at 320 k-points) on 16 vCPUs (AMD EPYC), summing to 2.0 min.", "r²SCAN single point with band energies (24 atoms, 54 k-points, bands at 1 k-point): 13 s on 4 vCPUs (AMD EPYC).", "BoltzTraP2, band interpolation and Boltzmann transport (24 atoms, 12 bands, 382 irreducible k-points): 8 s on 4 vCPUs (Intel Xeon).", "Together these used 33 vCPU-minutes."]}}